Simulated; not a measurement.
{"formula": "Fr2LiEuCl6", "space_group": "Fm-3m", "property": "effective masses", "method": {"name": "r²SCAN+rVV10 without spin–orbit coupling or phonons, as the bare bands' conductivity masses, averaged over each edge's carriers at 300 K", "program": "The DFT code and BoltzTraP2 26.3.1", "known_error": "We have no test on magnets or on bands as narrow as its electrons', whose masses depend strongly on the functional, and whose real carriers often hop as small polarons."}, "notes": ["The distance to the next band is the least at one k-point, among the states within 0.1 eV of the edge.", "The masses are averaged over magnetic domains.", "A density-of-states mass is that of one band with both spins which would hold as many carriers.", "Spin–orbit coupling on its heavy atoms can change the masses markedly.", "Spin–orbit coupling splits a degenerate valence top, and in our tests on nine cubic crystals made the holes' density-of-states mass 1.8 times lighter.", "The moments are held in their order, which a real crystal may have lost at 300 K. Another order, even of nearly the same energy, can halve or double a heavy mass.", "The remaining notes are on the crystal's structure and ground state.", "Nearly all the compounds of Fr from which the hull is built are copies of like elements' compounds, so a missing competing phase is likelier than usual.", "r²SCAN puts Eu's filled 4f levels too high, which narrows the gap of a compound of divalent Eu or closes it, and its volume can be 5% too small. It also binds trivalent Eu too weakly, by about 0.6 eV for each Eu atom beyond its usual error, in our test against measurement.", "Beside the open 4f shell of trivalent Ce, Eu or Yb, the gap in r²SCAN+rVV10 usually opens at the 4f levels, and was 4 to 8 times too narrow in our tests on five oxides.", "r²SCAN+rVV10 can choose the wrong magnetic order, or give one to a crystal that really has none."], "caution": "Some of these results are doubtful; see the notes after them.", "values": {"electron_mass_mₑ": 5.5, "electron_density_of_states_mass_mₑ": 3.4, "effective_density_of_conduction_states_at_300_K_per_cm3": 1.6e+20, "conduction_bottom_at": "L", "distance_to_the_next_conduction_band_of_its_spin_eV": "over 5", "distance_to_the_conduction_bottom_of_the_other_spin_eV": 4.09, "hole_mass_mₑ": 2.5, "hole_density_of_states_mass_mₑ": 4.6, "effective_density_of_valence_states_at_300_K_per_cm3": 2.5e+20, "valence_top_at": "Γ", "distance_to_the_next_valence_band_of_its_spin_eV": 0.0, "distance_to_the_valence_top_of_the_other_spin_eV": 0.2}, "structure": {"cell": {"a": 10.534}, "sites": [["Fr", "8c", 0.25, 0.25, 0.25], ["Li", "4a", 0, 0, 0], ["Eu", "4b", 0.5, 0.5, 0.5], ["Cl", "24e", 0.2454, 0, 0]], "relaxed_in": "r²SCAN+rVV10", "starting_structure": "a guess, made by putting other elements into another crystal's structure, with its cell estimated from like compounds, by learned potentials and a fit to DFT's volumes"}, "ground_state": {"method": "r²SCAN+rVV10", "program": "dft", "energy_above_hull_meV_per_atom": 0, "magnetic_order": "ferromagnetic", "kind_of_order_is_decided_in_this_method": false}, "notes_on_the_results": {"notes": ["Electrons, whose edge lies at L: 5.51 mₑ in all directions. Their density-of-states mass, that of one band with both spins which would hold as many carriers as all their valleys do, is 3.40 mₑ. At the edge's own wavevector, the next band of its spin lies 5.29 eV higher. Among the states within 0.1 eV of the edge, that vertical distance falls to about 5.03 eV. The other spin's edge lies about 4.09 eV higher.", "Two bands of one spin meet at the valence top, to within 5 meV.", "The gap of these bands, 0.31 eV, is well under HSE06's, 2.30, so their edges may be other states than the real ones, or have other shapes.", "The remaining notes are on the crystal's structure and ground state.", "Its Eu has a moment of about 6 μB, which marks it as trivalent, or nearly so. The real trivalent ion has no moment in its ground state, since its orbital moment, which is left out here, cancels its spin. r²SCAN+rVV10 also puts its one empty majority-spin 4f level at or just above the Fermi level, which closes any real gap or makes it far too narrow.", "The magnetic order is undecided, since the lowest states are too close to rank with confidence. The spins lie 7.4 Å or more apart and hardly couple, so they would be paramagnetic at all but the lowest temperatures.", "A distortion to a lower symmetry strains the crystal by up to 0.8%, which is averaged out in the structure that is given."]}, "run_times": {"this_property": ["r²SCAN+rVV10 single point with band energies, 6 runs (10 atoms, 5×5×5 k-mesh, spin-polarised): from 13 s (bands at 28 k-points) to 66 s (bands at 320 k-points) on 16 vCPUs, summing to 3.8 min.", "r²SCAN+rVV10 single point with band energies (10 atoms, 5×5×5 k-mesh, bands at 1 k-point, spin-polarised): 42 s on 4 vCPUs (AMD EPYC).", "BoltzTraP2, band interpolation and Boltzmann transport (10 atoms, 12 bands, 460 irreducible k-points): 21 s on 4 vCPUs (AMD EPYC).", "Together these used 66 vCPU-minutes."]}}